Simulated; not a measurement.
{"series": "Capture at the levels of Rh_Sn in rutile SnO₂", "what_changes": "the charge", "about": "These values are gathered from the members' own records, and the series may have further members that aren't given here. A pair of members is compared in the methods that have both. The methods disagree on it if two put it in opposite orders, each by more than any stated margin, and it's otherwise too close to tell if one is within that margin. Signs are counted likewise. A percentage is null where the mean size is within the margin. Agreement between methods doesn't show that they're right.", "quantities": [{"quantity": "the level above the valence band, in eV", "methods_and_checks": ["DFT, in supercells of 120 to 224 sites, with the screened hybrid HSE06, r²SCAN with 1/ε∞ of exact exchange (DD-r²SCAN), the middle-range hybrid HISS and plain r²SCAN. Each has its own band edges and its own curves, along the line between the two charges' minima. A small v is a vacancy. HSE06's levels passed their lab check, missing 55 measured ones, mostly in Si, Ge and GaN, by 0.13 eV on average (10% of the gap), while HISS's and r²SCAN's failed it. HSE06's differences within a host missed by 0.14 eV, nearly their own mean size, its only three in oxides were about 0.4 eV too shallow, and no gate oxide or silicon nitride was checked."], "members": [{"member": "(+1/0)", "HSE06": 0.93, "DD-r²SCAN": 1.35, "HISS": 1.13, "r²SCAN": 0.49}, {"member": "(0/-1)", "HSE06": 2.19, "DD-r²SCAN": 2.65, "HISS": 2.51, "r²SCAN": 1.65}], "agreement": {"margin": 0.03, "all methods": {"on_each_member's_sign": {"agree": 2, "disagree": 0}, "on_each_pair's_order": {"disagree": 0}}, "DD-r²SCAN against HSE06": {"on_each_member's_sign": {"agree": 2, "disagree": 0}, "on_each_pair's_order": {"disagree": 0}, "mean_difference": 0.44, "mean_absolute_difference_as_percent_of_the_mean_size": 28.2, "mean_absolute_difference_in_changes_between_members_as_percent_of_their_mean_size": 3.2}, "HISS against HSE06": {"on_each_member's_sign": {"agree": 2, "disagree": 0}, "on_each_pair's_order": {"disagree": 0}, "mean_difference": 0.26, "mean_absolute_difference_as_percent_of_the_mean_size": 16.7, "mean_absolute_difference_in_changes_between_members_as_percent_of_their_mean_size": 9.5}, "r²SCAN against HSE06": {"on_each_member's_sign": {"agree": 2, "disagree": 0}, "on_each_pair's_order": {"disagree": 0}, "mean_difference": -0.49, "mean_absolute_difference_as_percent_of_the_mean_size": 31.4, "mean_absolute_difference_in_changes_between_members_as_percent_of_their_mean_size": 7.9}}}, {"quantity": "the mean of the two charges' relaxation energies, in eV", "methods_and_checks": ["DFT, in supercells of 120 to 224 sites, with the screened hybrid HSE06, r²SCAN with 1/ε∞ of exact exchange (DD-r²SCAN), the middle-range hybrid HISS and plain r²SCAN. Each has its own band edges and its own curves, along the line between the two charges' minima. A small v is a vacancy. These missed their lab check: 20 in HSE06, mostly in GaN, were too large by 0.17 eV on average (53% of their mean), as an offset and not a factor, though changes within a host were good to 28%."], "members": [{"member": "(+1/0)", "HSE06": 0.64, "DD-r²SCAN": 0.67, "HISS": 0.71, "r²SCAN": 0.56}, {"member": "(0/-1)", "HSE06": 0.69, "DD-r²SCAN": 0.72, "HISS": 0.77}]}, {"quantity": "the classical barrier to capturing an electron, in eV, where the level is in the gap and the curves give one under 2.5", "methods_and_checks": ["DFT, in supercells of 120 to 224 sites, with the screened hybrid HSE06, r²SCAN with 1/ε∞ of exact exchange (DD-r²SCAN), the middle-range hybrid HISS and plain r²SCAN. Each has its own band edges and its own curves, along the line between the two charges' minima. A small v is a vacancy. These missed their lab check: half of 16 in HSE06 were 0.12 to 2.3 eV where the measured activation energy is under 0.09, so a high one doesn't show that the real capture is slow."], "members": [{"member": "(+1/0)"}, {"member": "(0/-1)", "HSE06": 0.0}]}, {"quantity": "the classical barrier to capturing a hole, in eV, where the level is in the gap and the curves give one under 2.5", "methods_and_checks": ["DFT, in supercells of 120 to 224 sites, with the screened hybrid HSE06, r²SCAN with 1/ε∞ of exact exchange (DD-r²SCAN), the middle-range hybrid HISS and plain r²SCAN. Each has its own band edges and its own curves, along the line between the two charges' minima. A small v is a vacancy. These missed their lab check: half of 16 in HSE06 were 0.12 to 2.3 eV where the measured activation energy is under 0.09, so a high one doesn't show that the real capture is slow."], "members": [{"member": "(+1/0)", "HSE06": 0.04, "HISS": 0.07, "r²SCAN": 0.0}, {"member": "(0/-1)"}]}]}